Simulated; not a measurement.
{"formula": "BaCu2Si", "space_group": "R-3m", "property": "surface energy and work function", "of": {"face": "(1 0 -1 1)", "terminations": ["Cu, with Ba at 0.66 Å beneath it as cut", "Si, with Cu at 1.11 Å beneath it as cut"]}, "method": {"name": "r²SCAN on a slab", "program": "dft", "known_error": "In our r²SCAN tests, work functions were 0.2 eV too low on average and up to 0.7 (37 faces of 16 crystals), and five elements' mean surface energies within 21% of measurement; compounds' are untested."}, "notes": ["The surface stress is rough: in our test on one face of a metal, it went from 0.8 to 1.9 N/m with the mesh and the thickness.", "The cut breaks 12.5 Ba–Si (3.71 Å), 12.5 Cu–Si (2.43 Å), 8.3 Ba–Cu (3.47 Å) and 4.2 Cu–Cu (2.49 Å) bonds per nm², for the two new faces together.", "The slab's two sides differ, so its energy and stress are their means, and any pair of numbers is in the order of the terminations.", "The slab is bare and stoichiometric. A learned potential (PET-OMat) chose its cut and starting positions, from which r²SCAN relaxed it, with its middle held. A reconstruction may have been missed, and no other thickness was tried."], "caution": "Some of these results are doubtful; see the notes after them.", "values": {"mean_surface_energy_J_per_m2": 1.09, "work_function_eV": [2.94, 3.74], "mean_tensile_surface_stress_averaged_over_directions_N_per_m": 0.0, "outer_atoms_move_out_from_slab_middle_A": [{"Cu": -0.24}, {"Si": -0.4}]}, "structure": {"cell": {"a": 4.164, "c": 16.956}, "sites": [["Ba", "3a", 0, 0, 0], ["Cu", "6c", 0, 0, 0.1861], ["Si", "3b", 0, 0, 0.5]], "relaxed_in": "r²SCAN", "starting_structure": "a calculated one from the Alexandria database", "slab": {"atoms": 16, "thickness_A": 14.1, "surface_cell": {"a": 4.16, "b": 6.14, "gamma": 109.8}}}, "ground_state": {"method": "r²SCAN", "program": "dft", "energy_above_hull_meV_per_atom": 0, "magnetic_order": "none"}, "notes_on_the_results": {"notes": ["Relaxing moves Ba atoms by up to 1.1 Å, so the values are of a face that has rearranged, and may no longer end as it was cut.", "Another cut of this face gives 0.97 J/m².", "Another cut of this face, which the learned potential puts about as low or lower, wasn't calculated to the end or failed a check."]}, "run_times": {"this_property": ["The learned potential PET-OMat, first guess at the structure, which DFT may not use (4 atoms): 9 s on 4 vCPUs (AMD EPYC).", "The learned potential PET-OMat, screening and relaxations of candidate slabs, 3 runs (at most 112 atoms): from 29 s (1 face) to 3.5 min (13 faces) on 16 vCPUs (AMD EPYC), summing to 4.6 min.", "r²SCAN relaxation in a fixed cell, 5 runs (cell with vacuum): from 26 s (24 atoms, 45 k-points, 5 steps) to 62 s (32 atoms, 36 k-points, 5 steps) on 16 vCPUs (AMD EPYC), summing to 3.5 min.", "r²SCAN single point, 8 runs: from 17 s (8 atoms, 1,235 k-points) to 65 s (24 atoms, 104 k-points, cell with vacuum) on 16 vCPUs, summing to 5.1 min.", "r²SCAN single point, 2 runs (4 atoms): 60 s (2,496 k-points) and 78 s (3,211 k-points) on 4 vCPUs (AMD EPYC).", "Together these used 3.7 vCPU-hours.", "These runs were for 5 cuts of its faces together."]}}